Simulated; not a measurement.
{"material": "Ir on α-Ga₂O₃(11-20)", "family": "contacts to zinc oxide and gallium oxide", "design": {"semiconductor": "alpha-Ga2O3", "face": "(11-20)", "contact": "Ir"}, "name": "Ir on α-Ga₂O₃(11-20)", "semiconductor": "alpha-Ga2O3", "semiconductor_face": "(11-20)", "contact": "Ir", "contact_structure": "fcc", "contact_space_group": "Fm-3m", "spin": "none, so any magnetic order is left out", "terminating_element": null, "segregated_element": null, "method": "Periodic cells of alternating semiconductor and contact, each with two interfaces and its own orientation of the contact, which takes the strain. The learned potential PET-MAD chose each cell's endings and arrangement. Our DFT code then relaxed all but the semiconductor's middle in r²SCAN (PAW, 480 eV). A barrier joins r²SCAN's Fermi level to the bulk's HSE06 band edges through the electrostatic potential in that middle, with spin–orbit coupling in the valence edge. It and the interface energy are means of the cell's two interfaces. The interface energy is against the bulk semiconductor and the strained contact, whose strain energy is the learned potential's, at the chemical potentials given, which are in the middle of any range that is left free, and against the pure element for any added atoms. That with no reservoir has each cell at the potentials that favour it least, of those that the two crystals allow. A relaxation has settled once its forces are under 0.12 eV/Å and the next step promises under 0.03 eV, or once they are under 0.35 eV/Å and two steps have gained under 0.03 eV.", "check_against_measurements": {"summary": "This method failed its comparison with measurements on such contacts. Against published electron barriers of 28 contacts on ZnO and β-Ga₂O₃, it was 0.57 eV off (root mean square), and 0.28 eV too low on average. The difference between two contacts was 0.75 eV off, which is worse than the 0.25 eV of predicting none, as it makes barriers vary with the metal far more than measured ones do. Compounds and interface energies are unchecked. That comparison came before the search was made to favour stoichiometric faces, and a rerun of most of its cases was still worse than predicting none. The calculated gaps of ZnO and β-Ga₂O₃ are only 2.50 and 4.19 eV, against a measured 3.35 (as quoted in Allen's thesis, University of Canterbury, 2008) and 4.88 (as quoted by Mock et al., Physical Review B 96, 245205, 2017), so hole barriers are probably too low. So these values are this method's, and aren't known to be a real contact's.", "properties": {}}, "notes": ["with one cell, the barrier is that of the arrangement found, and another search could give a different one", "every interface is clean and at 0 K; the search lets the outer 3 to 4 Å of each crystal mix, which for a reactive metal can take up most or all of the contact, as that may be only 11 Å thick", "the search is short and can miss the lowest arrangement, and the barriers have no image lowering or band bending", "the k-mesh is shifted to leave out the zone's centre, so states at a band's very edge aren't sampled; a negative barrier means that the Fermi level lies in the band, and its size is rough", "VASP supplied the band edges' small steps from the k-mesh to the true extrema, and the spin–orbit shift", "in choosing the cells, any more or less O than a stoichiometric face has was priced at whichever end of the semiconductor's range of chemical potentials favours it least"], "electron_barrier_eV": 1.46, "hole_barrier_eV": 3.17, "hse06_band_gap_eV": 4.62, "interface_energy_J_per_m2": 2.63, "interface_energy_with_no_reservoir_J_per_m2": 2.63, "values_are": "means over the cells", "cells_without_a_result": 0, "barrier_standard_error_eV": 0.27, "barrier_standard_error_is": "from the 0.27 eV by which such a contact's cells usually scatter", "chemical_potentials_against_the_elements_eV": {"Ga": -2.59, "O": -1.72, "Ir": 0.0}, "cells": [{"contact_face": "(111)", "contact_strains_percent": [5.9, -4.9], "area_angstrom2": 38.7, "formula": "Ga32Ir36O48", "electron_barrier_eV": 1.46, "hole_barrier_eV": 3.17, "interface_energy_J_per_m2": 2.63, "k_mesh": [6, 4, 1], "largest_force_eV_per_angstrom": 0.087, "relaxation_settled": true, "thickest_mixed_layer_angstrom": 0.0, "contact_atoms": 36, "contact_atoms_over_3.6_angstrom_from_the_semiconductors": 24, "structure_from_the_learned_potential": {"lattice_angstrom": [[5.325, 0.0, 0.0], [0.659, 7.264, 0.0], [1.012, 0.68, 34.021]], "species": ["Ir", "Ir", "Ir", "Ir", "Ir", "Ir", "Ir", "Ir", "Ir", "Ir", "Ir", "Ir", "O", "O", "O", "Ga", "Ga", "Ga", "Ga", "O", "O", "O", "O", "O", "O", "Ga", "Ga", "Ga", "Ga", "O", "O", "O", "O", "O", "O", "Ga", "Ga", "Ga", "Ga", "O", "O", "O", "O", "O", "O", "Ga", "Ga", "Ga", "Ga", "O", "O", "O", "O", "O", "O", "Ga", "Ga", "Ga", "Ga", "O", "O", "O", "O", "O", "O", "Ga", "Ga", "Ga", "Ga", "O", "O", "O", "O", "O", "O", "Ga", "Ga", "Ga", "Ga", "O", "O", "O", "O", "O", "O", "Ga", "Ga", "Ga", "Ga", "O", "O", "O", "Ir", "Ir", "Ir", "Ir", "Ir", "Ir", "Ir", "Ir", "Ir", "Ir", "Ir", "Ir", "Ir", "Ir", "Ir", "Ir", "Ir", "Ir", "Ir", "Ir", "Ir", "Ir", "Ir", "Ir"], "cartesian_positions_angstrom": [[4.138, 2.667, -13.711], [1.479, 2.652, -13.715], [3.064, 0.22, -13.7], [0.41, 0.214, -13.684], [2.603, 5.07, -13.676], [5.254, 5.071, -13.674], [2.85, 1.832, -11.559], [0.178, 1.826, -11.562], [5.07, 6.693, -11.54], [1.34, 4.199, -11.538], [2.41, 6.641, -11.462], [3.988, 4.247, -11.445], [2.829, 1.796, -9.54], [5.161, 6.622, -9.486], [1.192, 4.273, -9.486], [1.784, 6.246, -8.944], [4.591, 4.677, -8.903], [1.403, 2.587, -8.62], [4.268, 1.039, -8.609], [4.803, 2.889, -8.024], [0.864, 0.74, -8.022], [3.162, 5.452, -7.853], [5.812, 5.439, -7.289], [2.151, 2.937, -6.942], [3.511, 0.693, -6.937], [1.927, 4.73, -6.261], [4.384, 6.165, -6.254], [4.018, 2.61, -6.208], [1.639, 1.025, -6.206], [3.872, 4.366, -5.5], [2.439, 6.529, -5.502], [5.49, 1.817, -5.276], [2.827, 1.815, -4.715], [1.197, 4.344, -4.515], [5.116, 6.551, -4.513], [1.357, 2.582, -3.738], [4.298, 1.05, -3.738], [4.627, 4.682, -3.738], [1.687, 6.214, -3.738], [0.873, 0.713, -2.982], [4.781, 2.919, -2.982], [3.157, 5.448, -2.76], [5.819, 5.448, -2.225], [3.536, 0.713, -2.003], [2.119, 2.919, -2.003], [4.349, 6.214, -1.246], [1.965, 4.682, -1.246], [1.635, 1.05, -1.246], [4.019, 2.582, -1.246], [3.865, 4.345, -0.489], [2.449, 6.551, -0.489], [5.49, 1.816, -0.267], [2.827, 1.816, 0.267], [1.203, 4.345, 0.489], [5.111, 6.551, 0.489], [1.357, 2.582, 1.246], [4.298, 1.05, 1.246], [4.627, 4.682, 1.246], [1.687, 6.214, 1.246], [0.873, 0.713, 2.003], [4.781, 2.919, 2.003], [3.157, 5.448, 2.225], [0.494, 5.448, 2.76], [3.536, 0.713, 2.982], [2.119, 2.919, 2.982], [4.349, 6.214, 3.738], [1.965, 4.682, 3.738], [1.635, 1.05, 3.738], [4.019, 2.582, 3.738], [3.862, 4.343, 4.509], [2.455, 6.55, 4.516], [5.49, 1.816, 4.716], [2.826, 1.814, 5.276], [1.214, 4.365, 5.504], [5.113, 6.53, 5.496], [1.352, 2.604, 6.208], [4.298, 1.02, 6.208], [4.598, 4.728, 6.246], [1.73, 6.165, 6.266], [4.802, 2.937, 6.937], [0.84, 0.694, 6.942], [3.18, 5.462, 7.281], [5.819, 5.443, 7.855], [3.506, 0.745, 8.021], [2.12, 2.895, 8.026], [4.038, 2.595, 8.606], [1.581, 1.046, 8.623], [4.36, 6.209, 8.875], [1.835, 4.636, 8.975], [3.8, 4.275, 9.484], [2.453, 6.622, 9.484], [5.474, 1.831, 9.537], [4.983, 6.632, 11.443], [1.23, 4.242, 11.462], [2.312, 6.678, 11.535], [3.898, 4.194, 11.537], [2.806, 1.793, 11.558], [5.462, 1.788, 11.554], [3.721, 5.808, 13.674], [1.048, 5.811, 13.674], [2.58, 3.401, 13.682], [5.248, 3.397, 13.698], [1.509, 0.966, 13.712], [4.177, 0.95, 13.706], [1.3, 2.573, 15.913], [2.415, 4.986, 15.867], [2.888, 0.121, 15.913], [3.963, 2.569, 15.896], [5.072, 4.988, 15.897], [0.227, 0.132, 15.887], [2.701, 1.724, 18.106], [3.773, 4.166, 18.132], [4.912, 6.573, 18.122], [5.364, 1.726, 18.123], [1.112, 4.176, 18.105], [2.244, 6.575, 18.151]]}, "structure_relaxed_in_r2scan": {"lattice_angstrom": [[5.325, 0.0, 0.0], [0.659, 7.264, 0.0], [0.975, 0.636, 33.941]], "species": ["Ir", "Ir", "Ir", "Ir", "Ir", "Ir", "Ir", "Ir", "Ir", "Ir", "Ir", "Ir", "O", "O", "O", "Ga", "Ga", "Ga", "Ga", "O", "O", "O", "O", "O", "O", "Ga", "Ga", "Ga", "Ga", "O", "O", "O", "O", "O", "O", "Ga", "Ga", "Ga", "Ga", "O", "O", "O", "O", "O", "O", "Ga", "Ga", "Ga", "Ga", "O", "O", "O", "O", "O", "O", "Ga", "Ga", "Ga", "Ga", "O", "O", "O", "O", "O", "O", "Ga", "Ga", "Ga", "Ga", "O", "O", "O", "O", "O", "O", "Ga", "Ga", "Ga", "Ga", "O", "O", "O", "O", "O", "O", "Ga", "Ga", "Ga", "Ga", "O", "O", "O", "Ir", "Ir", "Ir", "Ir", "Ir", "Ir", "Ir", "Ir", "Ir", "Ir", "Ir", "Ir", "Ir", "Ir", "Ir", "Ir", "Ir", "Ir", "Ir", "Ir", "Ir", "Ir", "Ir", "Ir"], "cartesian_positions_angstrom": [[4.142, 2.699, -13.657], [1.49, 2.677, -13.669], [3.086, 0.24, -13.648], [0.432, 0.234, -13.63], [2.629, 5.082, -13.642], [5.289, 5.092, -13.631], [2.879, 1.83, -11.504], [0.192, 1.849, -11.547], [5.088, 6.715, -11.491], [1.35, 4.213, -11.494], [2.433, 6.632, -11.462], [3.996, 4.277, -11.45], [2.836, 1.799, -9.5], [5.161, 6.612, -9.437], [1.205, 4.284, -9.438], [1.808, 6.253, -8.966], [4.592, 4.675, -8.9], [1.394, 2.584, -8.611], [4.283, 1.038, -8.594], [4.804, 2.889, -8.004], [0.87, 0.735, -8.007], [3.158, 5.452, -7.83], [5.801, 5.433, -7.251], [2.147, 2.933, -6.929], [3.517, 0.696, -6.922], [1.924, 4.732, -6.266], [4.377, 6.162, -6.251], [4.017, 2.61, -6.207], [1.641, 1.025, -6.208], [3.863, 4.36, -5.481], [2.44, 6.533, -5.488], [5.491, 1.816, -5.264], [2.827, 1.815, -4.701], [1.198, 4.346, -4.502], [5.112, 6.55, -4.499], [1.357, 2.582, -3.738], [4.298, 1.05, -3.738], [4.627, 4.682, -3.738], [1.687, 6.214, -3.738], [0.873, 0.713, -2.982], [4.781, 2.919, -2.982], [3.157, 5.448, -2.76], [5.819, 5.448, -2.225], [3.536, 0.713, -2.003], [2.119, 2.919, -2.003], [4.349, 6.214, -1.246], [1.965, 4.682, -1.246], [1.635, 1.05, -1.246], [4.019, 2.582, -1.246], [3.865, 4.345, -0.489], [2.449, 6.551, -0.489], [5.49, 1.816, -0.267], [2.827, 1.816, 0.267], [1.203, 4.345, 0.489], [5.111, 6.551, 0.489], [1.357, 2.582, 1.246], [4.298, 1.05, 1.246], [4.627, 4.682, 1.246], [1.687, 6.214, 1.246], [0.873, 0.713, 2.003], [4.781, 2.919, 2.003], [3.157, 5.448, 2.225], [0.494, 5.448, 2.76], [3.536, 0.713, 2.982], [2.119, 2.919, 2.982], [4.349, 6.214, 3.738], [1.965, 4.682, 3.738], [1.635, 1.05, 3.738], [4.019, 2.582, 3.738], [3.864, 4.346, 4.499], [2.454, 6.55, 4.503], [5.49, 1.817, 4.701], [2.827, 1.816, 5.264], [1.213, 4.363, 5.488], [5.114, 6.536, 5.481], [1.352, 2.607, 6.209], [4.301, 1.022, 6.208], [4.6, 4.734, 6.251], [1.728, 6.164, 6.266], [4.801, 2.936, 6.922], [0.846, 0.7, 6.93], [3.176, 5.464, 7.251], [5.819, 5.444, 7.831], [3.514, 0.744, 8.005], [2.123, 2.898, 8.007], [4.035, 2.594, 8.594], [1.599, 1.049, 8.611], [4.385, 6.221, 8.9], [1.844, 4.643, 8.968], [3.817, 4.284, 9.438], [2.448, 6.613, 9.439], [5.482, 1.834, 9.501], [4.983, 6.621, 11.451], [1.221, 4.266, 11.464], [2.304, 6.685, 11.495], [3.891, 4.183, 11.492], [2.803, 1.784, 11.547], [5.441, 1.805, 11.506], [3.691, 5.806, 13.632], [1.025, 5.816, 13.644], [2.564, 3.4, 13.631], [5.234, 3.394, 13.65], [1.505, 0.957, 13.67], [4.178, 0.935, 13.657], [1.276, 2.569, 15.886], [2.404, 4.967, 15.851], [2.87, 0.11, 15.877], [3.938, 2.564, 15.861], [5.062, 4.977, 15.868], [0.203, 0.137, 15.867], [2.695, 1.701, 18.056], [3.766, 4.134, 18.075], [4.893, 6.558, 18.074], [5.358, 1.706, 18.082], [1.1, 4.161, 18.065], [2.226, 6.568, 18.091]]}}], "run_times": ["structure search with the learned potential PET-MAD (116 atoms): 789 s on 16 vCPUs (AMD EPYC).", "r²SCAN relaxation in our DFT code (116 atoms): 275 s on 16 vCPUs (Intel Xeon).", "r²SCAN single point in our DFT code (116 atoms): 482 s on 16 vCPUs (Intel Xeon)."]}